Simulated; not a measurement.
{"formula": "Ba2GdInTe5", "space_group": "Cmc2_1", "property": "the band gap in LAK, TASK, mTASK or HLE17, semilocal stand-ins for a hybrid", "method": {"name": "a meta-GGA made for gaps, starting from the crystal as relaxed in r²SCAN+rVV10", "program": "VASP 6.6.1", "settings": {"functional": "mTASK"}, "in_general": "Each meta-GGA is self-consistent on the ground state's structure and magnetic order, without spin–orbit coupling. Against measured gaps, our mean signed errors for s–p semiconductors and for insulators over 4.5 eV were: TASK +0.1 and −0.5 eV, mTASK +0.4 and +0.5, LAK −0.2 and −2.4, HLE17 −0.3 and −1.7, and r²SCAN −0.6 and −2.5. All were low for oxides with empty d shells, and TASK averaged −0.7 in oxides and fluorides. VASP gives the levels, and our own scripts find the band edges. Any check in GPAW calls Libxc through a wrapper of our own for LAK and HLE17, and makes some of its PAW files afresh."}, "structure": {"cell": {"a": 4.56, "b": 20.265, "c": 14.185}, "sites": [["Ba", "4a", 0, 0.1189, 0], ["Ba", "4a", 0, 0.1298, 0.3659], ["Gd", "4a", 0, 0.2085, 0.6645], ["In", "4a", 0, 0.4438, 0.2485], ["Te", "4a", 0, 0.048, 0.6315], ["Te", "4a", 0, 0.2925, 0.0196], ["Te", "4a", 0, 0.3102, 0.319], ["Te", "4a", 0, 0.3569, 0.6808], ["Te", "4a", 0, 0.4958, 0.9207]], "relaxed_in": "r²SCAN+rVV10", "starting_structure": "a measured one from the Crystallography Open Database"}, "values": {"band_gap_in_mTASK_in_eV": null, "excess_of_the_least_direct_gap_over_the_band_gap_in_mTASK_in_eV": null}, "notes_on_the_results": {"notes": ["Band gap in mTASK, by VASP, on the structure and in the magnetic order that r²SCAN+rVV10 gave: not settled, since the electrons did not reach self-consistency. VASP's last run ended with a residual of 0.16 in the density, where under 0.02 is needed."]}, "run_times": {"this_calculation": ["VASP, mTASK ground state and band-edge search, including its r²SCAN start, with its SCF unconverged (36 atoms, 8 k-points, spin-polarised): 4.6 h on 60 vCPUs (Intel Xeon)."]}}